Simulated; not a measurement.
{"material": "amorphous Ge₂₅Se₇₅", "family": "infrared chalcogenide glasses", "design": {"base": "Se", "second": "Ge", "second_percent": 25, "third": null, "third_percent": 0, "fourth": null, "fourth_percent": 0}, "nominal_atomic_percent": {"Ge": 25.0, "Se": 75.0}, "method": "One cell of this glass, which learned potentials quenched from the melt and DFT then relaxed. One cell's values scatter about the glass's. The melts were cooled under a load, which was chosen to bring six trial glasses near their measured densities. So fast a quench leaves more disorder than a real glass has, and the composition may really crystallise or unmix. VASP then calculated the cells in r²SCAN+rVV10 at one k-point, without spin. A cell counts as relaxed if no force is over 0.15 eV/Å. A learned potential proposes how the ions follow a strain or a field, and directions in which it slides are pinned. That can leave one cell's modulus a fifth too high. The moduli are Voigt's averages, an upper bound. Neighbours are counted within 0.4 Å of the sum of their covalent radii but not across four-membered rings, and their means are over the atoms. The mean bond length averages each kind of bond's median. The formation energy is from the elements' crystals and molecules, whose runs had their own cutoff and k-meshes, with no correction. The electrons' responses are plain r²SCAN's. The spectrum is of independent electrons on a finer mesh, with the empty bands raised by HSE06's shift. Tauc's line is fitted where α is 100,000 to 400,000 per cm. The index is at 1550 nm, from that spectrum alone. The index leaves out the defects' absorption, below the Tauc gap or under 0.25 eV in r²SCAN. A nearly gapless cell's index can be a fifth from the others'.", "check_against_measurements": {"summary": "Against measurements on chalcogenide films and glasses, this method's mean error, and its root-mean-square error in a change, were: density 3% low and 4% (32 cases, and 1 with no value); Young's modulus 14% low and 20% (32 cases); index 7% high and 11% (18 cases); dielectric constant κ 4% high and 24% (8 cases, and 2 with no value); Tauc gap 22% low and 29% (27 cases). Over amorphous materials of all sorts, they were 1% high and 2% for 50 bond lengths, and 1% high and 13% for 53 coordination numbers. Between like materials the Tauc gap did no better than predicting no change. There were too few cases to judge dielectric constant κ. No formation energy or thermal conductivity was compared.", "properties": {"density": {"bar": "met", "least_change_taken_as_resolved": "10%"}, "Young's modulus": {"bar": "missed, with an error in a change of 20%, against a bar of 13% and 44% for predicting no change", "least_change_taken_as_resolved": "22%"}, "refractive index": {"bar": "missed, with an error in a change of 11%, against a bar of 3.5% and 22% for predicting no change", "least_change_taken_as_resolved": "13%"}, "mean bond length": {"bar": "missed, with an error in a change of 2.7% among films, against a bar of 2% and 22% for predicting no change", "least_change_taken_as_resolved": "4%"}, "mean coordination number": {"bar": "missed, with an error in a change of 13% (15% among films), against a bar of 10% and 69% for predicting no change", "least_change_taken_as_resolved": "17%"}}, "failed": {"Tauc gap, between like materials": "an error in a change of 29%, against a bar of 9% and 24% for predicting no change"}}, "atoms_in_the_cell": {"Ge": 25, "Se": 75}, "density_g_per_cm3": 4.136, "youngs_modulus_gpa": 13.136, "mean_coordination": 2.5, "mean_bond_length_angstrom": 2.376, "formation_energy_ev_per_atom": -0.139, "static_dielectric_constant": 8.05, "refractive_index": 2.471, "tauc_gap_ev": 1.748, "bulk_modulus_gpa": 11.848, "shear_modulus_gpa": 4.994, "electronic_dielectric_constant": 6.01, "hse06_gap_between_levels_at_gamma_ev": 1.639, "failures": [], "structure_from_the_learned_potential": {"cubic_cell_side_angstrom": 14.562, "positions_angstrom": {"Ge": [[11.375, 3.782, 4.344], [4.4, 7.584, 1.476], [5.728, 1.115, 9.237], [10.197, 5.623, 13.323], [2.887, 8.476, 7.695], [2.14, 0.186, 2.824], [6.37, 5.202, 14.167], [7.207, 11.889, 13.972], [9.112, 5.159, 1.926], [1.416, 5.598, 0.936], [5.891, 13.02, 10.714], [13.164, 6.909, 5.069], [6.193, 7.426, 8.25], [4.382, 13.56, 1.083], [2.063, 4.523, 12.088], [0.714, 9.198, 1.137], [5.588, 3.721, 7.656], [12.776, 1.742, 7.138], [10.868, 10.988, 5.36], [1.062, 11.036, 9.429], [12.502, 9.837, 8.445], [8.351, 14.289, 4.479], [13.863, 11.81, 0.244], [9.843, 7.702, 10.297], [0.032, 3.143, 9.675]], "Se": [[12.072, 6.632, 7.156], [5.629, 2.198, 4.355], [9.442, 12.053, 6.982], [6.268, 10.495, 2.552], [13.534, 7.705, 8.704], [2.997, 9.488, 1.707], [11.17, 1.99, 2.728], [7.923, 12.379, 11.765], [1.275, 1.479, 10.716], [1.012, 8.979, 10.64], [1.98, 6.545, 6.606], [10.042, 2.988, 0.898], [0.045, 3.199, 7.305], [9.768, 14.314, 6.407], [5.069, 8.967, 6.863], [0.145, 10.031, 13.537], [6.804, 4.821, 1.917], [3.263, 12.663, 2.999], [4.685, 5.643, 8.746], [10.775, 2.852, 6.424], [11.764, 12.591, 13.979], [8.0, 8.255, 11.703], [10.212, 9.752, 9.105], [9.525, 5.262, 4.209], [0.677, 3.455, 1.036], [11.529, 6.774, 11.717], [12.107, 0.953, 9.281], [4.899, 3.412, 13.767], [3.947, 2.061, 7.991], [9.33, 13.008, 2.709], [5.758, 4.295, 5.364], [9.923, 6.969, 0.683], [6.763, 13.754, 0.866], [0.457, 13.874, 14.485], [11.851, 8.193, 3.485], [9.264, 5.796, 8.98], [13.37, 11.613, 9.795], [8.18, 4.499, 12.729], [3.385, 5.651, 2.322], [1.062, 5.216, 10.06], [6.667, 9.067, 9.958], [0.888, 7.594, 4.819], [1.781, 6.5, 13.347], [11.704, 3.871, 14.01], [13.287, 14.507, 5.654], [0.972, 2.578, 12.949], [5.445, 7.342, 13.833], [6.291, 8.157, 2.872], [2.053, 1.436, 4.829], [10.574, 10.675, 13.368], [6.874, 11.062, 4.812], [7.84, 1.855, 3.581], [5.047, 0.551, 11.436], [8.855, 10.47, 0.398], [3.723, 12.39, 13.683], [12.269, 3.079, 10.261], [14.237, 7.141, 1.614], [13.478, 4.722, 4.064], [1.025, 14.301, 6.078], [5.22, 10.607, 13.971], [6.23, 13.28, 4.944], [1.682, 10.464, 7.205], [7.393, 2.777, 8.854], [14.244, 10.925, 2.41], [4.248, 11.291, 10.515], [9.941, 8.913, 4.629], [13.006, 10.479, 6.205], [8.183, 6.767, 7.151], [3.086, 8.115, 10.055], [2.38, 12.774, 10.309], [3.494, 1.187, 1.166], [6.553, 13.592, 8.517], [11.417, 12.497, 3.598], [14.455, 0.134, 2.041], [4.366, 4.092, 11.586]]}}, "structure_relaxed_by_dft": {"cubic_cell_side_angstrom": 14.591, "positions_angstrom": {"Ge": [[11.402, 3.834, 4.367], [4.418, 7.617, 1.496], [5.694, 1.075, 9.254], [10.223, 5.717, 13.372], [2.927, 8.456, 7.733], [2.124, 0.26, 2.78], [6.372, 5.261, 14.228], [7.212, 11.908, 13.998], [9.088, 5.272, 1.969], [1.446, 5.56, 0.956], [5.875, 13.015, 10.773], [13.204, 6.952, 5.052], [6.22, 7.404, 8.283], [4.379, 13.612, 1.073], [2.082, 4.511, 12.131], [0.727, 9.169, 1.17], [5.568, 3.7, 7.652], [12.813, 1.784, 7.119], [10.875, 11.009, 5.359], [1.079, 11.025, 9.46], [12.537, 9.847, 8.435], [8.385, 14.325, 4.489], [13.876, 11.766, 0.271], [9.905, 7.729, 10.305], [0.024, 3.156, 9.699]], "Se": [[12.09, 6.653, 7.118], [5.594, 2.123, 4.377], [9.48, 12.088, 7.004], [6.303, 10.53, 2.56], [13.555, 7.699, 8.684], [3.011, 9.511, 1.76], [11.159, 2.065, 2.723], [7.93, 12.365, 11.777], [1.275, 1.48, 10.736], [0.994, 8.963, 10.65], [2.058, 6.547, 6.568], [10.068, 3.102, 0.915], [0.043, 3.252, 7.32], [9.818, 14.353, 6.417], [5.116, 8.984, 6.908], [0.12, 9.97, 13.6], [6.785, 4.852, 1.961], [3.312, 12.811, 3.062], [4.697, 5.637, 8.763], [10.789, 2.864, 6.426], [11.791, 12.528, 13.999], [8.063, 8.244, 11.711], [10.241, 9.773, 9.09], [9.544, 5.307, 4.254], [0.704, 3.427, 1.082], [11.581, 6.816, 11.758], [12.156, 0.955, 9.254], [4.966, 3.417, 13.793], [3.916, 2.056, 8.021], [9.349, 13.036, 2.719], [5.647, 4.248, 5.346], [9.873, 7.077, 0.692], [6.756, 13.815, 0.814], [0.38, 13.864, 14.504], [11.889, 8.242, 3.468], [9.328, 5.792, 9.028], [13.405, 11.606, 9.812], [8.22, 4.533, 12.847], [3.427, 5.657, 2.327], [1.085, 5.223, 10.095], [6.689, 9.06, 9.969], [0.916, 7.614, 4.827], [1.758, 6.485, 13.39], [11.76, 4.008, 14.101], [13.349, 0.01, 5.605], [1.003, 2.556, 12.96], [5.414, 7.376, 13.852], [6.354, 8.173, 2.825], [2.004, 1.604, 4.732], [10.564, 10.621, 13.4], [7.001, 11.069, 4.809], [7.812, 1.865, 3.585], [5.019, 0.524, 11.472], [8.855, 10.508, 0.435], [3.687, 12.389, 13.75], [12.294, 3.053, 10.303], [14.278, 7.108, 1.623], [13.515, 4.744, 4.062], [1.072, 14.452, 5.995], [5.227, 10.627, 13.998], [6.298, 13.275, 4.999], [1.738, 10.457, 7.243], [7.378, 2.721, 8.831], [14.317, 10.915, 2.447], [4.23, 11.277, 10.609], [9.938, 8.956, 4.554], [13.024, 10.492, 6.195], [8.226, 6.758, 7.196], [3.084, 8.1, 10.104], [2.385, 12.784, 10.35], [3.439, 1.198, 1.046], [6.473, 13.552, 8.545], [11.447, 12.52, 3.605], [14.443, 0.098, 2.036], [4.394, 4.089, 11.62]]}}, "run_times": ["melt and quench on a learned NEP in LAMMPS, and an anneal on PET-MAD-S 1.6, 6 runs (100 atoms): 773 to 812 s each on 4 vCPUs (AMD EPYC).", "r²SCAN+rVV10 relaxation in VASP, 6 runs (100 atoms): 304 to 6,963 s each on 16 vCPUs (AMD EPYC).", "r²SCAN response to a field in VASP, 4 runs (100 atoms): 1,113 to 3,417 s each on 16 vCPUs (AMD EPYC, Intel Xeon).", "r²SCAN+rVV10 force constants in VASP, 4 runs (100 atoms): 446 to 723 s each on 16 vCPUs (AMD EPYC, Intel Xeon).", "r²SCAN+rVV10 elastic constants in VASP, 6 runs (100 atoms): 644 to 1,140 s each on 16 vCPUs (AMD EPYC, Intel Xeon).", "HSE06 levels in VASP, 4 runs (100 atoms): 170 to 232 s each on 16 vCPUs (AMD EPYC).", "r²SCAN optical spectrum in VASP, 4 runs (100 atoms): 441 to 641 s each on 16 vCPUs (AMD EPYC)."]}